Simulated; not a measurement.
{"material": "amorphous Hf₃₃Al₂₉La₂₅Zr₁₃ oxide", "family": "amorphous high-κ oxides", "design": {"base": "Hf", "second": "Al", "second_percent": 29, "third": "Zr", "third_percent": 13, "fourth": "La", "fourth_percent": 25, "nitrogen": 0}, "nominal_atomic_percent": {"Al": 10.62, "Hf": 12.09, "La": 9.16, "O": 63.37, "Zr": 4.76}, "method": "One cell of this glass, which learned potentials quenched from the melt and DFT then relaxed. One cell's values scatter about the glass's. Springs kept the hot anions from pairing. So fast a quench leaves more disorder than a real glass has, and the composition may really crystallise or unmix. VASP then calculated the cells in r²SCAN+rVV10 at one k-point, without spin. A learned potential proposes how the ions follow a strain or a field, and directions in which it slides are pinned. That can leave one cell's modulus a fifth too high. The moduli are Voigt's averages, an upper bound. Neighbours are counted within 1.32 times the cation's usual distance to its three nearest anions, and their means are over the cations. The mean bond length averages each kind of bond's median. The formation energy is from the elements' crystals and molecules, with no correction. The electrons' responses are plain r²SCAN's. The spectrum is of independent electrons on a finer mesh, with the empty bands raised by HSE06's shift. Tauc's line is fitted where α is 30,000 to 200,000 per cm, and no gap is given where it ends well below the cells' lowest transitions. The index is at 633 nm, from ε∞ in a finite field, with that spectrum's dispersion.", "check_against_measurements": {"summary": "Against measurements on dense films and bulk glasses of oxides and oxynitrides, this method's mean error, and its root-mean-square error in a change, were: density 1% low and 5% (45 cases); Young's modulus 18% low and 21% (29 cases); index 1% high and 3% (34 cases); dielectric constant κ 3% low and 37% (76 cases); Tauc gap 13% low and 23% (31 cases, and 1 with no value). Over amorphous materials of all sorts, they were 1% high and 2% for 50 bond lengths, and 1% high and 13% for 53 coordination numbers. No formation energy or thermal conductivity was compared.", "properties": {"density": {"bar": "met", "least_change_taken_as_resolved": "12%"}, "Young's modulus": {"bar": "missed, with an error in a change of 21% (23% among films), against a bar of 11% and 64% for predicting no change", "least_change_taken_as_resolved": "26%"}, "refractive index": {"bar": "missed, with an error in a change of 4.1% among films, against a bar of 3.5% and 19% for predicting no change", "least_change_taken_as_resolved": "7%"}, "dielectric constant κ": {"bar": "missed, with an error in a change of 37% (45% among films), against a bar of 15% and 90% for predicting no change", "least_change_taken_as_resolved": "57%"}, "Tauc gap": {"bar": "missed, with an error in a change of 23%, against a bar of 9% and 39% for predicting no change", "least_change_taken_as_resolved": "26%"}, "mean bond length": {"bar": "missed, with an error in a change of 2.7% among films, against a bar of 2% and 22% for predicting no change", "least_change_taken_as_resolved": "4%"}, "mean coordination number": {"bar": "missed, with an error in a change of 13% (15% among films), against a bar of 10% and 69% for predicting no change", "least_change_taken_as_resolved": "17%"}}}, "atoms_in_the_cell": {"Al": 11, "Hf": 12, "La": 9, "O": 64, "Zr": 5}, "density_g_per_cm3": 6.339, "youngs_modulus_gpa": 120.419, "mean_coordination": 5.73, "mean_bond_length_angstrom": 2.153, "formation_energy_ev_per_atom": -3.595, "static_dielectric_constant": 16.263, "refractive_index": 1.967, "tauc_gap_ev": 5.611, "bulk_modulus_gpa": 93.926, "shear_modulus_gpa": 46.807, "electronic_dielectric_constant": 3.769, "hse06_gap_between_levels_at_gamma_ev": 5.393, "failures": [], "structure_from_the_learned_potential": {"cubic_cell_side_angstrom": 11.071, "positions_angstrom": {"Al": [[0.275, 8.354, 0.802], [9.102, 9.049, 2.487], [3.432, 6.407, 5.122], [4.71, 0.204, 7.724], [0.566, 1.93, 7.5], [3.198, 7.938, 0.269], [6.478, 7.253, 8.61], [1.407, 4.884, 7.146], [2.087, 5.354, 0.271], [8.253, 10.061, 4.972], [10.902, 6.835, 8.902]], "Hf": [[6.594, 1.465, 10.235], [3.09, 3.837, 2.986], [11.056, 3.712, 1.581], [3.067, 7.84, 8.391], [1.339, 10.33, 9.673], [5.94, 4.347, 9.088], [5.278, 9.086, 6.036], [10.908, 3.104, 4.657], [6.519, 7.178, 3.599], [5.636, 4.227, 1.241], [9.476, 0.276, 10.834], [0.239, 6.268, 3.47]], "La": [[3.039, 9.02, 3.241], [2.927, 2.483, 9.804], [7.9, 1.582, 6.577], [0.051, 8.882, 6.014], [5.996, 1.106, 3.118], [5.755, 9.472, 10.788], [8.517, 6.386, 0.466], [9.036, 5.683, 6.55], [4.516, 3.545, 6.125]], "O": [[4.715, 7.727, 4.335], [4.553, 8.332, 1.31], [9.628, 9.567, 4.048], [4.211, 5.151, 4.056], [4.44, 10.535, 4.702], [9.798, 4.708, 3.081], [6.854, 5.691, 7.907], [0.025, 4.558, 6.105], [6.668, 2.679, 8.318], [4.015, 9.667, 7.57], [8.978, 10.226, 6.604], [4.931, 7.542, 9.32], [8.99, 3.311, 5.214], [6.563, 5.31, 10.76], [1.465, 0.83, 8.514], [6.734, 5.555, 2.353], [1.325, 3.401, 8.119], [1.144, 4.327, 3.656], [1.307, 6.43, 7.991], [6.978, 8.869, 4.749], [0.882, 5.627, 1.541], [10.714, 7.483, 10.508], [6.15, 10.985, 6.771], [5.356, 3.022, 10.666], [7.63, 7.932, 9.82], [6.83, 8.46, 7.387], [9.788, 7.74, 7.819], [1.94, 7.057, 4.269], [2.626, 6.641, 10.302], [1.349, 8.958, 8.194], [4.123, 4.158, 8.489], [3.189, 2.48, 4.483], [6.428, 2.962, 4.835], [3.619, 4.921, 1.126], [7.688, 10.75, 9.644], [10.242, 10.281, 9.294], [7.674, 8.037, 2.194], [3.949, 7.39, 6.591], [7.767, 0.565, 4.474], [9.979, 2.211, 8.018], [10.877, 1.808, 0.143], [1.883, 8.151, 1.397], [7.389, 5.865, 4.811], [2.356, 0.239, 3.05], [7.18, 3.045, 2.097], [9.979, 5.262, 8.862], [3.698, 1.38, 6.882], [1.933, 2.805, 1.548], [0.735, 1.634, 5.77], [2.396, 0.569, 11.02], [3.056, 9.202, 10.111], [9.57, 4.3, 0.348], [1.833, 9.901, 5.218], [10.854, 2.08, 2.863], [4.97, 0.554, 9.396], [4.637, 2.804, 2.283], [6.196, 0.433, 0.823], [0.332, 10.152, 0.517], [8.88, 10.287, 1.281], [1.078, 4.081, 10.597], [10.351, 7.786, 2.142], [8.522, 2.051, 10.347], [2.784, 5.06, 6.132], [10.243, 6.956, 4.988]], "Zr": [[7.726, 4.082, 3.716], [1.26, 0.891, 1.556], [2.723, 0.612, 5.183], [10.289, 3.432, 9.697], [8.545, 9.324, 8.39]]}}, "structure_relaxed_by_dft": {"cubic_cell_side_angstrom": 11.063, "positions_angstrom": {"Al": [[0.298, 8.34, 0.81], [9.111, 9.048, 2.494], [3.426, 6.416, 5.116], [4.699, 0.206, 7.716], [0.57, 1.925, 7.496], [3.225, 7.896, 0.275], [6.48, 7.242, 8.601], [1.412, 4.875, 7.147], [2.066, 5.348, 0.264], [8.245, 10.053, 4.975], [10.889, 6.829, 8.901]], "Hf": [[6.586, 1.47, 10.233], [3.082, 3.853, 2.971], [11.038, 3.698, 1.574], [3.061, 7.816, 8.393], [1.343, 10.314, 9.666], [5.931, 4.348, 9.079], [5.283, 9.07, 6.045], [10.903, 3.102, 4.658], [6.501, 7.174, 3.593], [5.634, 4.24, 1.236], [9.466, 0.282, 10.837], [0.239, 6.257, 3.469]], "La": [[3.048, 9.021, 3.242], [2.938, 2.468, 9.788], [7.899, 1.586, 6.577], [0.053, 8.864, 5.997], [5.954, 1.105, 3.119], [5.701, 9.487, 10.733], [8.504, 6.394, 0.472], [9.027, 5.673, 6.539], [4.509, 3.549, 6.107]], "O": [[4.698, 7.723, 4.347], [4.587, 8.315, 1.307], [9.63, 9.563, 4.06], [4.22, 5.155, 4.051], [4.441, 10.53, 4.703], [9.799, 4.692, 3.096], [6.866, 5.682, 7.895], [0.032, 4.549, 6.102], [6.655, 2.678, 8.296], [4.018, 9.655, 7.588], [8.963, 10.227, 6.608], [4.927, 7.496, 9.314], [8.985, 3.305, 5.215], [6.574, 5.305, 10.747], [1.465, 0.821, 8.502], [6.73, 5.563, 2.342], [1.329, 3.393, 8.115], [1.15, 4.318, 3.659], [1.301, 6.423, 7.987], [6.976, 8.853, 4.749], [0.874, 5.61, 1.544], [10.719, 7.483, 10.505], [6.148, 10.971, 6.781], [5.352, 3.034, 10.653], [7.622, 7.936, 9.809], [6.821, 8.457, 7.389], [9.785, 7.74, 7.816], [1.93, 7.067, 4.27], [2.615, 6.625, 10.283], [1.357, 8.952, 8.183], [4.114, 4.178, 8.471], [3.207, 2.468, 4.45], [6.418, 2.972, 4.837], [3.61, 4.94, 1.123], [7.683, 10.757, 9.649], [10.243, 10.284, 9.297], [7.697, 8.021, 2.211], [3.954, 7.377, 6.597], [7.744, 0.558, 4.464], [9.971, 2.204, 8.009], [10.858, 1.815, 0.163], [1.907, 8.12, 1.397], [7.375, 5.859, 4.805], [2.383, 0.236, 3.032], [7.167, 3.052, 2.088], [9.966, 5.261, 8.854], [3.692, 1.385, 6.877], [1.934, 2.805, 1.543], [0.745, 1.636, 5.767], [2.384, 0.567, 10.999], [3.068, 9.176, 10.12], [9.551, 4.309, 0.351], [1.817, 9.903, 5.18], [10.87, 2.063, 2.871], [4.947, 0.58, 9.388], [4.627, 2.814, 2.263], [6.153, 0.429, 0.823], [0.34, 10.134, 0.526], [8.887, 10.303, 1.305], [1.054, 4.073, 10.592], [10.364, 7.784, 2.151], [8.511, 2.064, 10.343], [2.776, 5.064, 6.115], [10.224, 6.951, 4.981]], "Zr": [[7.72, 4.083, 3.711], [1.257, 0.889, 1.56], [2.724, 0.618, 5.173], [10.268, 3.429, 9.693], [8.55, 9.322, 8.397]]}}, "run_times": ["melt and quench on the learned potential PET-MAD-S 1.6 (with VASP's single points, to correct its pressure), 6 runs (98 to 104 atoms): 7,492 to 12,654 s each on 4 vCPUs (AMD EPYC).", "r²SCAN+rVV10 relaxation in VASP, 6 runs (98 to 104 atoms): 364 to 1,035 s each on 16 vCPUs (AMD EPYC, Intel Xeon).", "r²SCAN response to a field in VASP, 4 runs (98 to 101 atoms): 1,517 to 3,140 s each on 16 vCPUs (AMD EPYC, Intel Xeon).", "r²SCAN+rVV10 force constants in VASP, 4 runs (98 to 101 atoms): 647 to 1,019 s each on 16 vCPUs (AMD EPYC, Intel Xeon).", "r²SCAN+rVV10 elastic constants in VASP, 6 runs (98 to 104 atoms): 1,201 to 3,324 s each on 16 vCPUs (AMD EPYC, Intel Xeon).", "HSE06 levels in VASP, 4 runs (98 to 101 atoms): 217 to 338 s each on 16 vCPUs (AMD EPYC, Intel Xeon).", "r²SCAN optical spectrum in VASP, 4 runs (98 to 101 atoms): 736 to 1,213 s each on 16 vCPUs (AMD EPYC, Intel Xeon)."]}